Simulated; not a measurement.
{"formula": "GeF2", "space_group": "Pnma", "property": "infrared spectrum", "method": {"name": "r²SCAN+rVV10, from the harmonic vibrations at Γ and the Born charges, with the response to a field in r²SCAN", "program": "dft", "known_error": "In our tests of r²SCAN on 200 measured infrared and Raman lines of 41 crystals, half of the frequencies were within 1.6% and nine in ten within 7%, soft ones worst, but no intensity was compared with a measurement."}, "notes": ["By symmetry, the optical modes are 4Ag + 2B1g + 4B2g + 2B3g, seen in Raman spectra alone; 6B1u + 4B2u + 6B3u, seen in infrared spectra alone; and 5Au, seen in neither.", "Only a few kinds of bond are examined in naming a mode's motion, so it may also stretch others.", "The lines are at their harmonic, transverse frequencies, and a negative one is imaginary. Stability away from Γ wasn't calculated. Intensities are areas, averaged over directions and for a mole of the formula as it's written. A relative one has the largest as 100, and is null where symmetry forbids the line. Brackets give the direction of the field that is absorbed. Only the main shares of the kinetic energy are given.", "The remaining notes are on the crystal's structure and ground state.", "The gap of a halide in r²SCAN+rVV10 is typically 25 to 35% too narrow, by our tests."], "caution": "Some of these results are doubtful; see the notes after them.", "structure": {"cell": {"a": 8.271, "b": 5.224, "c": 4.285}, "sites": [["Ge", "4c", 0.1131, 0.25, 0.2612], ["F", "4a", 0, 0, 0], ["F", "4c", 0.2781, 0.25, 0.9819]], "relaxed_in": "r²SCAN+rVV10", "starting_structure": "a calculated one from the Materials Project"}, "values": {"infrared_active_lines": 16, "strongest_line_cm-1": null, "as_calculated_for_the_unstable_structure": {"strongest_line_cm-1": 415, "its_intensity_km_per_mol": 298, "total_intensity_km_per_mol": 1208, "highest_polar_longitudinal_frequency_cm-1": 618, "lines": [{"frequency_cm-1": -58, "symmetry": "Au", "relative_intensity": null, "raman_active": false, "kinetic_energy": "F 99%"}, {"frequency_cm-1": 44, "symmetry": "Au", "relative_intensity": null, "raman_active": false, "kinetic_energy": "F 54%, Ge 46%"}, {"frequency_cm-1": 57, "symmetry": "B3u (∥ a)", "relative_intensity": 1, "raman_active": false, "kinetic_energy": "Ge 69%, F 31%"}, {"frequency_cm-1": 59, "symmetry": "B2u (∥ b)", "relative_intensity": 0, "raman_active": false, "kinetic_energy": "F 99%"}, {"frequency_cm-1": 68, "symmetry": "Ag", "relative_intensity": null, "raman_active": true, "kinetic_energy": "Ge 66%, F 34%"}, {"frequency_cm-1": 82, "symmetry": "B1u (∥ c)", "relative_intensity": 0, "raman_active": false, "kinetic_energy": "F 70%, Ge 30%"}, {"frequency_cm-1": 82, "symmetry": "Au", "relative_intensity": null, "raman_active": false, "kinetic_energy": "F 58%, Ge 42%"}, {"frequency_cm-1": 85, "symmetry": "B3u (∥ a)", "relative_intensity": 6, "raman_active": false, "kinetic_energy": "F 83%, Ge 17%"}, {"frequency_cm-1": 91, "symmetry": "B2g", "relative_intensity": null, "raman_active": true, "kinetic_energy": "Ge 57%, F 43%"}, {"frequency_cm-1": 100, "symmetry": "B2u (∥ b)", "relative_intensity": 21, "raman_active": false, "kinetic_energy": "F 82%, Ge 18%"}, {"frequency_cm-1": 107, "symmetry": "B1u (∥ c)", "relative_intensity": 0, "raman_active": false, "kinetic_energy": "F 54%, Ge 46%"}, {"frequency_cm-1": 119, "symmetry": "B1g", "relative_intensity": null, "raman_active": true, "kinetic_energy": "F 84%, Ge 16%"}, {"frequency_cm-1": 139, "symmetry": "B3g", "relative_intensity": null, "raman_active": true, "kinetic_energy": "F 79%, Ge 21%"}, {"frequency_cm-1": 170, "symmetry": "B2g", "relative_intensity": null, "raman_active": true, "kinetic_energy": "F 60%, Ge 40%"}, {"frequency_cm-1": 173, "symmetry": "Ag", "relative_intensity": null, "raman_active": true, "kinetic_energy": "F 63%, Ge 37%"}, {"frequency_cm-1": 196, "symmetry": "B2u (∥ b)", "relative_intensity": 45, "raman_active": false, "kinetic_energy": "F 87%"}, {"frequency_cm-1": 205, "symmetry": "B3g", "relative_intensity": null, "raman_active": true, "kinetic_energy": "Ge 79%, F 21%"}, {"frequency_cm-1": 216, "symmetry": "B1g", "relative_intensity": null, "raman_active": true, "kinetic_energy": "Ge 84%, F 16%"}, {"frequency_cm-1": 221, "symmetry": "Au", "relative_intensity": null, "raman_active": false, "kinetic_energy": "F 94%"}, {"frequency_cm-1": 231, "symmetry": "B3u (∥ a)", "relative_intensity": 13, "raman_active": false, "kinetic_energy": "F 94%"}, {"frequency_cm-1": 233, "symmetry": "B1u (∥ c)", "relative_intensity": 11, "raman_active": false, "kinetic_energy": "F 90%"}, {"frequency_cm-1": 245, "symmetry": "Ag", "relative_intensity": null, "raman_active": true, "kinetic_energy": "Ge 75%, F 25%"}, {"frequency_cm-1": 258, "symmetry": "B1u (∥ c)", "relative_intensity": 19, "raman_active": false, "kinetic_energy": "F 83%, Ge 17%"}, {"frequency_cm-1": 263, "symmetry": "B3u (∥ a)", "relative_intensity": 7, "raman_active": false, "kinetic_energy": "F 84%, Ge 16%"}, {"frequency_cm-1": 265, "symmetry": "B2g", "relative_intensity": null, "raman_active": true, "kinetic_energy": "Ge 82%, F 18%"}, {"frequency_cm-1": 301, "symmetry": "Au", "relative_intensity": null, "raman_active": false, "kinetic_energy": "F 95%", "motion": "stretches Ge–F"}, {"frequency_cm-1": 309, "symmetry": "B2u (∥ b)", "relative_intensity": 90, "raman_active": false, "kinetic_energy": "F 97%", "motion": "stretches Ge–F"}, {"frequency_cm-1": 415, "symmetry": "B3u (∥ a)", "relative_intensity": 100, "raman_active": false, "kinetic_energy": "F 90%", "motion": "stretches Ge–F"}, {"frequency_cm-1": 493, "symmetry": "B1u (∥ c)", "relative_intensity": 11, "raman_active": false, "kinetic_energy": "F 85%, Ge 15%", "motion": "stretches Ge–F"}, {"frequency_cm-1": 500, "symmetry": "Ag", "relative_intensity": null, "raman_active": true, "kinetic_energy": "F 79%, Ge 21%", "motion": "stretches Ge–F"}, {"frequency_cm-1": 531, "symmetry": "B1u (∥ c)", "relative_intensity": 69, "raman_active": false, "kinetic_energy": "F 84%, Ge 16%", "motion": "stretches Ge–F"}, {"frequency_cm-1": 540, "symmetry": "B3u (∥ a)", "relative_intensity": 11, "raman_active": false, "kinetic_energy": "F 84%, Ge 16%", "motion": "stretches Ge–F"}, {"frequency_cm-1": 581, "symmetry": "B2g", "relative_intensity": null, "raman_active": true, "kinetic_energy": "F 79%, Ge 21%", "motion": "stretches Ge–F"}]}}, "ground_state": {"method": "r²SCAN+rVV10", "program": "dft", "energy_above_hull_meV_per_atom": 28, "magnetic_order": "none"}, "notes_on_the_results": {"notes": ["The second strongest line, at 309 cm⁻¹, is 90% as strong as the strongest, so a small error could make them change places. No line or strength counts as a value, since the structure is unstable.", "The Born charges, as means over directions and each element's atoms, are 2.71 for Ge and −1.36 for F. A line's dipole needn't follow from the mean Born charges, since their principal values run from −3.32 to −0.48 for F.", "An imaginary frequency means that in r²SCAN+rVV10 the crystal would distort along that vibration. Moving the atoms along the vibration at 58i cm⁻¹ would lower the space group to P2_12_12_1.", "The remaining notes are on the crystal's structure and ground state.", "Another structure of this formula, a measured one (COD 1528938) in space group P2_12_12_1, lies 7 meV per atom below the crystal."]}, "run_times": {"this_property": ["r²SCAN+rVV10 finite-difference Γ-point phonons with their ground state (12 atoms, 48 k-points): 26 s on 16 vCPUs (AMD EPYC).", "r²SCAN DFPT permittivity and Born charges with their ground state (12 atoms, 48 k-points, further k-points of its own for the field's response): 8 s on 16 vCPUs (AMD EPYC).", "Together these used 9.1 vCPU-minutes."]}}